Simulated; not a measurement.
{"formula": "Ag2TiF6", "space_group": "P4_2/mnm", "property": "point defect", "of": {"defect": "F vacancy", "site": ["F", "4f", 0.2548, 0.2548, 0]}, "method": {"name": "DD-RSH-CAM supercell at one k-point, with the atoms held where r²SCAN left them after a search in PBEsol, and corrected for its size", "program": "VASP 6.6.1, with our DFT code for the band gap and the permittivities, and pydefect 0.10.1 for the correction", "known_error": "Seven anion vacancies' levels were 0.2 eV from measured ones on average."}, "notes": ["VASP then ran DD-RSH-CAM on three of the defect's structures and on the perfect cell, with the atoms held. Those are the states that were stable in r²SCAN or might become so, and the hybrid hasn't tested any other charge. The valence-band top is the perfect cell's highest level, moved by r²SCAN's step from its k-point to the true top, and the gap of 7.5 eV is DD-RSH-CAM's by our DFT code. DD-RSH-CAM's share of exact exchange falls from 100% at short range to 35% at long range, which is the inverse of the crystal's electronic permittivity, and is half way between at 0.4 Å. Where a band edge is made of d levels whose shell isn't full, DD-RSH-CAM's gap can be far too wide: by 1 to 3 eV in the monoxides from MnO to NiO (Liu et al., 2020, J. Phys.: Condens. Matter 32, 015502). In our tests it is 0.7 eV too wide in TiO₂, whose shell is empty, and in LiCoO₂, whose cobalt has no moment, it is 6.5 eV where HSE06 gives 4.2.", "Only the nearest neighbours are listed, so longer bonds may be left out.", "The remaining notes are on the crystal's structure and ground state.", "r²SCAN puts Cu's and Ag's filled d levels too high, so such a compound's gap is typically 1 to 2 eV too narrow, and can close."], "caution": "Some of these results are doubtful; see the notes after them.", "structure": {"cell": {"a": 5.188, "c": 10.321}, "sites": [["Ag", "4e", 0, 0, 0.3406], ["Ti", "2a", 0, 0, 0], ["F", "4f", 0.2548, 0.2548, 0], ["F", "8j", 0.3226, 0.3226, 0.3683]], "relaxed_in": "r²SCAN", "starting_structure": "a calculated one from the Alexandria database"}, "values": {"host_band_gap_eV": 7.53, "stable_charges": [1, 0, -1], "transition_levels": [{"charges": "+1/0", "above_valence_band_eV": 5.35, "below_conduction_band_eV": 2.18}, {"charges": "0/-1", "above_valence_band_eV": 5.6, "below_conduction_band_eV": 1.93}]}, "ground_state": {"method": "r²SCAN", "program": "our DFT code", "energy_above_hull_meV_per_atom": 11, "magnetic_order": "none"}, "notes_on_the_results": {"notes": ["Charges from +1 to −1 were calculated, in a supercell of 72 atoms whose images lie 10.4 Å apart. There, at one mean-value k-point, away from Γ, VASP relaxed seven defect structures with PBEsol, and then, with r²SCAN, the best at each charge that the defect held. A relaxation stops, often at its first step in the second functional, once it is predicted to gain under 4 meV more in the first or 8 meV in the second, and that gain is counted. One that runs out of steps may have up to 50 meV left. The size correction (after Kumagai and Oba) uses a static permittivity of 7.8 to 8.9 by axis. Of two sites it is on the one that is lowest at a charge of +1, by 0.08 eV in PBEsol. Its other charges were started only there, and on another site its levels may differ.", "As the Fermi level rises through the gap, the defect's charge goes from +1 to 0, then −1. (+1/0) lies 5.35 eV above the valence-band top and 2.18 eV below the conduction-band bottom. (0/−1) lies 5.60 eV above the valence-band top and 1.93 eV below the conduction-band bottom.", "Counting from the valence-band top, the study from r²SCAN's energies, in HSE06's gap of 4.2 eV, has (+1/0) at 3.02 eV; (0/−1) at 3.09 eV. That puts (+1/0) 1.21 eV and (0/−1) 1.13 eV below HSE06's conduction-band bottom.", "At a charge of +1, its nearest Ti (at first 1.87 Å away) moves about 0.4 Å outwards. At a charge of 0, with one unpaired electron and 56% of the atoms' spin on one Ti, its nearest Ti (at first 1.87 Å away) moves about 0.05 Å inwards. At a charge of −1, one Ag atom nearby moves 1.2 Å towards the site, and then has 3 F at 2.43 to 2.65 Å, 1 Ag at 2.62 Å and 1 Ti at 2.94 Å, while one other Ag atom moves 1.2 Å towards the site.", "At a charge of 0, DD-RSH-CAM leaves a force of 1.1 eV/Å, net of any in the perfect cell, on an atom, so that state might gain up to some tenths of an eV by relaxing.", "The remaining notes are on the crystal's structure and ground state.", "The crystal lies 11 meV per atom above another structure of this formula, one built by analogy with a form of Li₂HfF₆, in space group P-31m."]}, "run_times": {"this_property": ["Our DFT code, r²SCAN DFPT permittivity and Born charges with their ground state (18 atoms, 64 k-points, further k-points of its own for the field's response): 19 s on 16 vCPUs (AMD EPYC).", "Our DFT code, RPA@r²SCAN dielectric matrix at one q-point with its ground state (18 atoms, 4 k-points, 1,159 empty bands, 150 eV screening cutoff): 42 s on 16 vCPUs (Intel Xeon).", "Our DFT code, DD-RSH-CAM single point (18 atoms, 75 k-points): 82 s on 16 vCPUs (Intel Xeon).", "Our DFT code, DD-RSH-CAM's screened stand-in single point with band energies (18 atoms, 75 k-points, bands at 1 k-point): 4.0 min on 16 vCPUs (Intel Xeon).", "Our DFT code, r²SCAN single point, 2 runs (18 atoms): 8 s (36 k-points) and 12 s (150 k-points) on 4 vCPUs (Intel Xeon).", "Our DFT code, HSE06 single point with band energies (18 atoms, 75 k-points, bands at 1 k-point): 80 s on 16 vCPUs (Intel Xeon).", "Our DFT code, r²SCAN single point with band energies (18 atoms, 64 k-points, bands at 4 k-points): 11 s on 4 vCPUs (Intel Xeon).", "Our DFT code, r²SCAN DFPT Γ-point phonons, permittivity and Born charges with their ground state (18 atoms, 64 k-points, further k-points of its own for the field's response): 52 s on 16 vCPUs (AMD EPYC).", "pydefect, finite-size charge corrections, 8 runs: 2 to 4 s each on 4 vCPUs, summing to 22 s.", "Its runs, timed or not, include those on the perfect crystal, and the semilocal search for the defect's structures."]}}